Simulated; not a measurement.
{"formula": "HfMnCo", "space_group": "Imma", "property": "relaxed structure and formation energy", "method": {"name": "r²SCAN", "program": "dft", "known_error": "On magnetic metals in our tests, it missed measured formation enthalpies by 0.08 eV per atom and volumes by 2% on average. Its competing phases and elements may have used any of our builds. Put on one zero, their energies agreed within 0.13 meV per atom in nine of ten, but about one magnetic run in fifty ended in another state."}, "notes": ["A learned potential took the relaxation's first steps, and DFT finished it. No distortion of lower symmetry was looked for, except any that an order of spins or orbitals brings, so the crystal may be unstable against one.", "The values with spin–orbit coupling rest on a further run, with no atom moved and the spins started along c. All the others leave it out.", "The hull is built from a list of measured and predicted phases of these elements, in the same method. Most of those were relaxed by a learned potential and then loosely by DFT, which in a few left the potential's cell as it was.", "In our tests the cohesive energies of 22 transition metals missed by 0.4 eV per atom on average, and a compound carries its elements' errors in proportion.", "The states at the Fermi level are averaged over about 0.1 eV.", "The formation energy is relative to hcp Hf, antiferromagnetic δ-Mn (lower in r²SCAN than its usual form) and ferromagnetic fcc Co (lower in r²SCAN than its usual form).", "Our list of phases has no other structure of this formula, so none was compared.", "r²SCAN puts the magnetic metals Cr, Fe and Co too low in energy beside many of their compounds, so one that has been made can seem unstable, most of all where that element is among its competing phases. In our tests, the formation energies of CoSb, Co₂P, Zr₂Co, HfCo₂, FeGe, FeSi and Cr₃Si lay about 0.1 to 0.2 eV per atom above measured ones, but those of Pt's alloys with Cr or Fe (CrPt₃, FePt, FePt₃ and Fe₃Pt) lay about as far below.", "r²SCAN can give a metal moments that are too large, or that the real one lacks, and can choose the wrong order."], "values": {"formation_energy_eV_per_atom": -0.291, "energy_above_hull_meV_per_atom": 20, "cohesive_energy_eV_per_atom": 5.06, "band_gap_eV": 0.0, "states_at_fermi_level_per_eV_per_atom": 0.66, "unenhanced_sommerfeld_coefficient_mJ_per_K2_per_mol_of_atoms": 1.54, "density_g_per_cm3": 11.0, "volume_Å3_per_atom": 14.71, "magnetic_order": "ferromagnetic", "kind_of_order_is_decided_in_this_method": true, "net_moment_μB_per_formula_unit": 3.56, "formation_energy_with_spin_orbit_eV_per_atom": -0.295, "band_gap_with_spin_orbit_eV": 0.0, "states_at_fermi_level_with_spin_orbit_per_eV_per_atom": 0.65, "dimensions_of_bonding": 3, "is_polar": false, "nearest_neighbours_Å": {"Co–Co": 2.48, "Mn–Co": 2.48, "Hf–Co": 2.83}, "neighbours": {"Hf": "6 Co (2 at 2.83 and 4 at 3.00 Å), 6 Mn (4 at 2.91 and 2 at 2.92 Å) and 4 Hf (2 at 3.06 and 2 at 3.07 Å)", "Mn": "4 Co at 2.48 Å, 2 Mn at 2.59 Å and 6 Hf (4 at 2.91 and 2 at 2.92 Å) [icosahedron]", "Co": "2 Co at 2.48 Å, 4 Mn at 2.48 Å and 6 Hf (2 at 2.83 and 4 at 3.00 Å) [icosahedron]"}, "lowest_mixture_of_other_formulas": [{"formula": "HfCo", "space_group": "Pm-3m", "share_of_atoms": 0.5, "formation_energy_eV_per_atom": -0.412, "structure_is_from": "the Materials Project"}, {"formula": "Mn2Co", "space_group": "I4/mmm", "share_of_atoms": 0.25, "formation_energy_eV_per_atom": -0.227, "structure_is_from": "our own calculations"}, {"formula": "HfMn2", "space_group": "P6_3/mmc", "share_of_atoms": 0.25, "formation_energy_eV_per_atom": -0.192, "structure_is_from": "the Materials Project"}], "energy_above_that_mixture_meV_per_atom": 20}, "structure": {"cell": {"a": 5.171, "b": 4.954, "c": 6.891}, "sites": [["Hf", "4e", 0, 0.25, 0.6305], ["Mn", "4c", 0.25, 0.25, 0.25], ["Co", "4a", 0, 0, 0]], "relaxed_in": "r²SCAN", "before_relaxation": {"source": "a calculated one from the Alexandria database", "space_group": "Imma", "cell": {"a": 4.891, "b": 5.016, "c": 6.889}, "sites": [["Hf", "4e", 0, 0.25, 0.6241], ["Mn", "4c", 0.25, 0.25, 0.25], ["Co", "4a", 0, 0, 0]]}}, "notes_on_the_results": {"notes": ["The relaxed crystal is itself among the listed phases, one from Alexandria."]}, "run_times": {"relaxation_and_ground_state": ["The learned potential PET-OMat, first guess at the structure, which DFT may not use (6 atoms): 8 s on 4 vCPUs (AMD EPYC).", "r²SCAN single point, 2 runs (6 atoms, spin-polarised): 32 s (5×5×5 k-mesh) and 48 s (7×7×7 k-mesh, light settings) on 4 vCPUs (Intel Xeon).", "r²SCAN relaxation, 10 runs (spin-polarised): from 14 s (6 atoms, 432 k-points, 4 steps) to 62 s (12 atoms, 240 k-points, 8 steps) on 16 vCPUs (Intel Xeon), summing to 4.5 min.", "r²SCAN single point, 11 runs: from 12 s (6 atoms, 7×7×7 k-mesh, light settings) to 3.2 min (12 atoms, 192 k-points, spin-polarised, light settings) on 4 vCPUs (Intel Xeon), summing to 10 min.", "r²SCAN single point, 6 runs (spin-polarised): from 17 s (6 atoms, 7×7×7 k-mesh, light settings) to 42 s (12 atoms, 192 k-points, light settings) on 16 vCPUs (Intel Xeon), summing to 2.9 min.", "r²SCAN single point with band energies (6 atoms, 10×10×10 k-mesh, bands at 371 k-points, spin-polarised): 39 s on 16 vCPUs (Intel Xeon).", "r²SCAN single point with density of states (6 atoms, 6×6×6 k-mesh, 12×12×12 k-mesh for the density of states, spin-polarised): 20 s on 16 vCPUs (Intel Xeon).", "r²SCAN+SOC single point with density of states (6 atoms, 6×6×6 k-mesh, 12×12×12 k-mesh for the density of states): 54 s on 16 vCPUs (Intel Xeon).", "Together these used 3.3 vCPU-hours."]}}